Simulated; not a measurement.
{"material": "amorphous HfSnO₄ on GaN", "family": "amorphous insulators on GaN and silicon carbide", "design": {"channel": "GaN", "host": "Hf", "guest": "Sn", "share": 0.5, "nitrogen": 0}, "what": "band alignment of amorphous HfSnO₄ on GaN(0001)", "method": "The line-up is the mean of 10 stacks in r²SCAN, and the insulator's edges are the median of 6 vibrating cells in dielectric-dependent PBE0. All were quenched with the learned potential PET-MAD. The channel's edges are HSE06's, with spin–orbit coupling. The code is our DFT code, but for the channel's lattice and spin–orbit shift and the permittivity, which are VASP's. The interfaces are abrupt, with no interlayer. A stack has a gap if r²SCAN gives it over 0.3 eV at its one k-point. The others are averaged in, and the barriers are unsound if they are the majority. The optical permittivity is from r²SCAN in VASP.", "check_against_measurements": {"summary": "Barriers for holes were compared with 18 photoemission values from three groups, mostly of simple oxides on GaN. A change of insulator within one group's values was 0.63 eV off, against 1.03 eV for predicting no change, but among the metal oxides alone it was hardly better than predicting no change. Barriers for electrons failed the same check (1.6 eV off, no better than no change), and oxynitrides, the interface's own dipole and the other properties are unchecked.", "properties": {"barrier for holes": {"bar": "missed, with an error in a change of 0.63 eV, where 0.5 was allowed and predicting no change gives 1.03", "least_change_taken_as_resolved": "0.65 eV"}}, "failed": {"barrier for electrons": "an error in a change of 1.63 eV, against a bar of 0.50 and 1.60 for predicting no change"}}, "known_limit": "Against 12 measured cases on GaN and SiC, ten of this method's conduction edges were within about 0.8 eV, as often high as low. MgO's was about 3 eV too low, and that of an oxide of Al and Ti 1.5 eV too high. So a change in the barrier for electrons between insulators was no better than predicting none.", "caveats": ["By our own rule, a cell is partly crystallised if its cations' strongest Bragg peak is over half a perfect crystal's. Glassy ones have 0.15 to 0.4 of it, and some lie between.", "The hybrid's gaps of these glasses can miss those of real films by about 2 eV either way. Silica's is 9.9 eV against a measured 8.9 (Afanas'ev and Stesmans, 2000), and MgO's barriers on GaN are 2.3 eV for holes and 0.1 for electrons, against a measured 1.2 and 2.8 (Supardan and colleagues, 2019)."], "against_photoemission": "This very pair wasn't compared. In the check's HfO₂ on GaN, the barrier for holes is 0.31 eV above the median of 2 series of measurements (whose values span 1.3 eV). This design may miss by another amount.", "percent_of_stacks_with_a_gap": 90.0, "channel_gap_ev": 3.154, "values": {"electron_barrier_ev": 0.09, "hole_barrier_ev": 1.096, "insulator_gap_ev": 4.34, "density_g_cm3": 7.549, "optical_permittivity": 4.04}, "standard_errors_of_sampling": {"electron_barrier_ev": 0.117, "hole_barrier_ev": 0.097, "insulator_gap_ev": 0.108, "density_g_cm3": 0.068, "optical_permittivity": 0.038}, "partly_crystallised_but_counted_with_the_rest": {"stacks": "1 of 10", "cells_of_the_glass": "0 of 6"}, "definitions": "The barrier for holes is the channel's valence edge less the insulator's, and that for electrons is the insulator's conduction edge less the channel's. By our own rule, the glass's valence edge passes over one filled level for every 20 anions, which in oxides usually puts it 0.2 to 0.7 eV under the highest, and with nitrogen can put it further. Its conduction edge passes over up to as many empty levels that are spread over fewer than ten atoms.", "run_times": ["r²SCAN and HSE06 on the channel's crystal in our DFT code (4 atoms): 11 s on 16 vCPUs (Intel Xeon).", "melt, quench and vibrations of the glass with PET-MAD, 6 runs (102 atoms): 1,471 to 1,591 s each on 4 vCPUs (AMD EPYC).", "r²SCAN relaxation of the glass in our DFT code, 6 runs (102 atoms): 178 to 935 s each on 16 vCPUs (AMD EPYC, Intel Xeon).", "levels of the glass in our DFT code, once with HSE06 and twice with dielectric-dependent PBE0, 6 runs (102 atoms): 383 to 2,407 s each on 16 vCPUs (AMD EPYC, Intel Xeon).", "melt and quench of the insulator on the channel with PET-MAD, 10 runs (285 atoms): 1,257 to 2,180 s each on 16 vCPUs (AMD EPYC).", "r²SCAN relaxation of the stack in our DFT code, 10 runs (375 atoms): 506 to 1,375 s each on 16 vCPUs (AMD EPYC, Intel Xeon)."]}